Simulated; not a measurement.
{"formula": "InMo2O7F", "space_group": "P2/c", "property": "refractive index and optical absorption", "method": {"name": "r²SCAN by independent particles, moved to HSE06's gap, without excitons, local fields, phonons or spin–orbit coupling", "program": "dft", "known_error": "In our tests on 54 crystals with direct gaps over 1.2 eV, it missed the refractive index measured below the gap by 3% on average, while Abbe numbers were about a quarter too high, and absorption near the edge was often only half the measured."}, "notes": ["The onsets share the error of HSE06's gap. In our tests on 25 oxides of early transition metals to which it gave 2 to 4 eV, HSE06 missed the measured gap, mostly an edge of absorption, by 0.4 eV on average, and was usually too wide.", "Coordinates of k are in the reciprocal axes of the conventional cell.", "The remaining notes are on the crystal's structure and ground state.", "The gap in r²SCAN is typically 20 to 30% too narrow, by our tests."], "values": {"refractive_index_at_long_wavelengths": 2.09, "electronic_permittivity": 4.37, "refractive_index_at_589_nm": 2.16, "refractive_index_at_589_nm_by_polarisation": {"at 9° from a": 2.14, "along b": 2.15, "nearly perpendicular to the ab plane": 2.18}, "birefringence_at_long_wavelengths": 0.033, "birefringence_at_589_nm": 0.045, "abbe_number": 23, "onset_of_direct_absorption_at_1_per_μm_eV": 4.46, "onset_above_band_gap_eV": 0.6, "onset_of_direct_absorption_at_10_per_μm_eV": 4.79, "direct_absorption_at_589_nm_per_μm": 0, "efficiency_of_an_ideal_solar_cell_0.5_μm_thick_by_direct_absorption_percent": 0.0}, "structure": {"cell": {"a": 4.138, "b": 6.387, "c": 11.281, "beta": 90.42}, "sites": [["In", "2e", 0, 0.2086, 0.25], ["Mo", "4g", 0.0946, 0.3226, 0.5934], ["O", "2e", 0, 0.5592, 0.25], ["O", "4g", 0.0018, 0.3489, 0.0675], ["O", "4g", 0.0142, 0.0637, 0.6311], ["O", "4g", 0.4934, 0.3356, 0.9038], ["F", "2f", 0.5, 0.2079, 0.25]], "relaxed_in": "r²SCAN", "starting_structure": "a guess, made by putting other elements into another crystal's structure, and relaxing or resizing it with learned potentials"}, "ground_state": {"method": "r²SCAN", "program": "dft", "energy_above_hull_meV_per_atom": 0, "magnetic_order": "none"}, "notes_on_the_results": {"notes": ["Every transition is moved up by 1.05 eV, which makes the least direct gap 4.40 eV, as in HSE06. The band gap in HSE06 is 3.85 eV, and without phonons nothing is absorbed between the two.", "The transition across r²SCAN's least direct gap, at the zone-boundary point k = (0.5, 0.5, 0), is weak: its Kane energy 2|p|²/m is 0.02 eV, as a mean over polarisations. The first transition at that point whose mean Kane energy is 1 eV or more lies 1.07 eV higher.", "Some polarisation reaches 1 per μm at 4.43 eV, and at 4.73 eV all of them do, a spread of 0.31 eV. The first polarisation lies nearly perpendicular to the ab plane and the last along b, 90° apart.", "Up to 11 eV, the mean ε₂, smoothed, has peaks of 8.1 at 6.1 eV and 5.0 at 9.3 eV."]}, "run_times": {"this_property": ["HSE06 single point with band energies, 2 runs (22 atoms, 30 k-points): 30 s (bands at 1 k-point) and 34 s (bands at 6 k-points) on 16 vCPUs (AMD EPYC).", "r²SCAN single point with independent-particle optics, 2 runs (22 atoms, 60 k-points): 31 s (1 k-point for the optics, 55 empty bands) and 7.8 min (85 empty bands) on 4 vCPUs (AMD EPYC).", "Together these used 50 vCPU-minutes."]}}